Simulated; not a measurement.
{"formula": "LiY5Se8", "space_group": "F-43m", "property": "refractive index and optical absorption", "method": {"name": "r²SCAN+rVV10 by independent particles, moved to HSE06's gap, without excitons, local fields, phonons or spin–orbit coupling", "program": "dft", "known_error": "In our tests on 54 crystals with direct gaps over 1.2 eV, it missed the refractive index measured below the gap by 3% on average, while Abbe numbers were about a quarter too high, and absorption near the edge was often only half the measured."}, "notes": ["The onsets share the error of HSE06's gap. In our tests on 150 semiconductors to which it gave 1 to 4 eV, HSE06 missed the measured gap by 0.3 eV on average, and was up to about 1 eV too narrow in ionic ones.", "The remaining notes are on the crystal's structure and ground state.", "The gap in r²SCAN+rVV10 is typically 20 to 30% too narrow, by our tests."], "caution": "Some of these results are doubtful; see the notes after them.", "values": {"refractive_index_at_long_wavelengths": 2.36, "electronic_permittivity": 5.59, "refractive_index_at_589_nm": 2.52, "abbe_number": 11, "onset_of_direct_absorption_at_1_per_μm_eV": 3.24, "onset_above_band_gap_eV": 0.47, "onset_of_direct_absorption_at_10_per_μm_eV": 3.43, "direct_absorption_at_589_nm_per_μm": 0, "efficiency_of_an_ideal_solar_cell_0.5_μm_thick_by_direct_absorption_percent": 3.2}, "structure": {"cell": {"a": 11.729}, "sites": [["Li", "4a", 0, 0, 0], ["Y", "4c", 0.25, 0.25, 0.25], ["Y", "16e", 0.63, 0.63, 0.63], ["Se", "16e", 0.3837, 0.3837, 0.3837], ["Se", "16e", 0.8704, 0.8704, 0.8704]], "relaxed_in": "r²SCAN+rVV10", "starting_structure": "a calculated one from the Alexandria database"}, "ground_state": {"method": "r²SCAN+rVV10", "program": "dft", "energy_above_hull_meV_per_atom": 66, "magnetic_order": "none"}, "notes_on_the_results": {"notes": ["Every transition is moved up by 0.49 eV, which makes the least direct gap 2.78 eV, as in HSE06. That is also its band gap.", "The transition across r²SCAN+rVV10's least direct gap, at Γ, is weak: its Kane energy 2|p|²/m is 0.06 eV, as a mean over polarisations. Several states lie at each end, and the Kane energy is summed over those at one end. The first transition at that point whose mean Kane energy is 1 eV or more lies 0.54 eV higher.", "Direct absorption that is under 1 per μm, but can still matter in a thick piece, begins at the least direct gap of 2.78 eV.", "Up to 10 eV, the mean ε₂, smoothed by 0.1 eV, has peaks of 7.1 at 4.5 eV, 7.3 at 5.3 eV and 9.5 at 6.9 eV.", "Sunlight (AM1.5G) offers 3.3 mA/cm² above the band gap of 2.78 eV, of which a film 500 nm thick on a mirror, with no reflection at its front, absorbs 1.4. With only the radiative loss of a perfect absorber with that gap, a film's efficiency would be 3.2%.", "Spin–orbit coupling, which is left out, narrows the least direct gap by 0.13 eV, and may move the onsets by as much. The Abbe number would be lower, with the edge so near to blue light."]}, "run_times": {"this_property": ["HSE06 single point with band energies (14 atoms, 3×3×3 k-mesh, bands at 3 k-points): 48 s on 16 vCPUs (Intel Xeon).", "r²SCAN+rVV10 single point with independent-particle optics (14 atoms, 4×4×4 k-mesh, 190 bands, k·p interpolation between the k-points): 97 s on 4 vCPUs (Intel Xeon).", "r²SCAN+rVV10 single point with independent-particle optics (14 atoms, 4×4×4 k-mesh, 1 k-point for the optics, 52 empty bands): 81 s on 4 vCPUs (Intel Xeon).", "Together these used 25 vCPU-minutes."]}}